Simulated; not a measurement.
{"formula": "Sc6Pd5Si", "space_group": "Cmmm", "property": "plasma frequency and Fermi velocity", "method": {"name": "r²SCAN", "program": "The DFT code and BoltzTraP2 26.3.1", "known_error": "In our tests on 28 metals, its plasma frequencies missed the measured ones by 13% in the median and were mostly too high, most of all in the magnets Fe and FeSn, at 1.7 and 2.6 times the measured."}, "notes": ["BoltzTraP2 interpolated the bands from 2940 irreducible k-points. The sums over the Fermi surface are at 300 K, without spin–orbit coupling. The plasma frequency is Drude's, unscreened. All electrons are taken to have one mean free path λ, which isn't calculated. Correlations that make electrons heavier are left out."], "structure": {"cell": {"a": 4.66, "b": 13.988, "c": 6.588}, "sites": [["Sc", "4k", 0, 0, 0.2487], ["Sc", "8n", 0, 0.3333, 0.2496], ["Pd", "2b", 0.5, 0, 0], ["Pd", "4i", 0, 0.1672, 0], ["Pd", "4j", 0, 0.166, 0.5], ["Si", "2c", 0.5, 0, 0.5]], "relaxed_in": "r²SCAN", "starting_structure": "a calculated one from the Alexandria database"}, "values": {"plasma_frequency_eV": 4.02, "rms_fermi_velocity_1e5_m_per_s": 4.33, "resistivity_times_mean_free_path_1e-16_ohm_m2": 14.3, "lowest_plasma_frequency_eV": 3.77, "highest_plasma_frequency_eV": 4.23, "resistivity_times_mean_free_path_along_best_axis_1e-16_ohm_m2": 12.6, "resistivity_times_mean_free_path_along_worst_axis_1e-16_ohm_m2": 16.1}, "ground_state": {"method": "r²SCAN", "program": "dft", "energy_above_hull_meV_per_atom": 38, "magnetic_order": "none"}, "notes_on_the_results": {"notes": ["The plasma frequency is 4.23 eV along a, 4.04 along c and 3.77 along b, with a root mean square of 4.02. On their own k-mesh, these sums have 0.59 states per eV and atom at the Fermi level.", "The resistivity times λ is 12.6 × 10⁻¹⁶ Ω m² along a, 14.7 along c and 16.1 along b, with a harmonic mean of 14.3."]}, "run_times": {"this_property": ["r²SCAN single point with band energies, 12 runs (12 atoms, 192 k-points): from 9 s (bands at 171 k-points) to 29 s (bands at 567 k-points) on 16 vCPUs (AMD EPYC), summing to 4.2 min.", "BoltzTraP2, band interpolation and Boltzmann transport, 5 runs (12 atoms): from 5 s (7 bands, 72 irreducible k-points) to 61 s (8 bands, 2,940 irreducible k-points) on 4 vCPUs (AMD EPYC), summing to 92 s.", "Together these used 73 vCPU-minutes."]}}